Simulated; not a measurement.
{"material": "Si₀.₅Ge₀.₅/Ge on Si₀.₈₇₅Sn₀.₁₂₅(110)", "family": "junctions of silicon, germanium and tin", "design": {"substrate": "Si0.875Sn0.125", "face": "110", "first": "Si0.5Ge0.5", "second": "Ge"}, "junction": "Si₀.₅Ge₀.₅/Ge on Si₀.₈₇₅Sn₀.₁₂₅(110)", "substrate": "Si0.875Sn0.125", "face": "110", "method": "VASP. Each layer is strained to the substrate's lattice and relaxed in r²SCAN+rVV10. Its band edges are HSE06's, plus the shift that spin–orbit coupling gives the valence edge in r²SCAN. A superlattice of the two, relaxed in r²SCAN, lines them up. An alloy's conduction edge is the centre of its lowest unfolded valley. Its valence edge comes from the centre of its cell's three top levels, split again by the standard three-band formula, with its parents' calculated splitting under this strain and the cell's own strength of spin–orbit coupling.", "check_against_measurements": {"summary": "Against 19 measured junctions on (001), the barrier for holes missed by 0.10 eV on average, which passed narrowly. Most were measured by only one laboratory each, 17 have pure silicon as one side, and only three differ in tin, by up to 10%. The four barriers for electrons all join silicon to alloys with at most 35% germanium, so those in germanium-rich or tin alloys are unchecked, as are junctions of germanium with its tin alloys, the (110) face and the gaps.", "properties": {"barrier for holes": {"bar": "met", "least_change_taken_as_resolved": "0.2 eV"}, "barrier for electrons": {"bar": "missed, with only four measured junctions against the six needed, though those were 0.05 eV off on average", "least_change_taken_as_resolved": "0.2 eV"}}}, "limits": "The atoms are at rest and the interfaces abrupt. Each layer is taken as coherent and uniform, whether or not it could be grown so. This method's gaps are mostly too small, by up to about 0.3 eV in cubic III–V compounds, 0.5 in cubic II–VI ones and 0.9 in ZnO, so it can close a narrow gap that is really open. Against the centre of the top levels in cells of 256 atoms, in r²SCAN without spin–orbit coupling, an alloy's valence edge was mostly within 0.04 eV, but up to 0.12 too low in alloys of very unlike anions, whose highest, partly localised level lay up to 0.18 above it. The small cell also mixes the valleys, so the conduction edge can lie 0.3 eV above the cell's lowest level, and is then uncertain by about 0.1.", "definition": "A barrier is the step in energy that a carrier meets in passing from the first layer into the second, as the mean of the superlattice's two interfaces. For electrons it is the second layer's conduction edge less the first's, and for holes the first layer's valence edge less the second's.", "barriers_eV": {"HSE06": {"electrons": 0.092, "holes": -0.433}, "HSE06 with spin–orbit coupling": {"electrons": 0.092, "holes": -0.481}}, "alignment_as_calculated": "of type II, with electrons in the first layer and holes in the second, whose edges lie 0.51 eV apart, though its smaller barrier is near enough to zero for the method's error to change the type", "first_layer": {"material": "Si0.5Ge0.5", "cell": "one special quasirandom structure of 32 atoms", "unstrained_a_by_Vegards_law_A": 5.541, "mean_strain_in_plane_percent": 0.51, "strain_along_growth_axis_percent": -0.39, "mean_tensile_stress_in_plane_GPa": 1.3, "mean_bond_lengths_A": {"Ge–Ge": 2.446, "Si–Ge": 2.404, "Si–Si": 2.365}, "band_gap_eV": {"HSE06": 1.033, "HSE06 with spin–orbit coupling": 0.991}, "HSE06_valleys_above_conduction_edge_eV": {"Δ": [0.0, 0.0, 0.0], "X": [0.15, 0.15, 0.1], "L": [0.32, 0.32, 0.42, 0.42], "Γ": [1.34]}, "splitting_of_top_two_valence_bands_from_its_parents_under_this_strain_eV": 0.045, "small_cells_own_highest_level_above_the_valence_edge_eV": 0.015, "structure_before_relaxing": {"cell_A": [[7.876, 0.0, 0.0], [0.0, 11.138, 0.0], [0.0, 0.0, 7.812]], "symbols": ["Ge", "Si", "Ge", "Ge", "Ge", "Si", "Si", "Si", "Ge", "Ge", "Si", "Ge", "Ge", "Ge", "Ge", "Si", "Si", "Si", "Si", "Ge", "Si", "Si", "Ge", "Si", "Si", "Ge", "Ge", "Ge", "Si", "Ge", "Si", "Si"], "positions_A": [[0.0, 0.0, 0.977], [0.0, 1.392, 2.93], [1.969, 2.784, 2.93], [1.969, 4.177, 0.977], [0.0, 0.0, 4.883], [0.0, 1.392, 6.836], [1.969, 2.784, 6.836], [1.969, 4.177, 4.883], [0.0, 5.569, 0.977], [0.0, 6.961, 2.93], [1.969, 8.354, 2.93], [1.969, 9.746, 0.977], [0.0, 5.569, 4.883], [0.0, 6.961, 6.836], [1.969, 8.354, 6.836], [1.969, 9.746, 4.883], [3.938, 0.0, 0.977], [3.938, 1.392, 2.93], [5.907, 2.784, 2.93], [5.907, 4.177, 0.977], [3.938, 0.0, 4.883], [3.938, 1.392, 6.836], [5.907, 2.784, 6.836], [5.907, 4.177, 4.883], [3.938, 5.569, 0.977], [3.938, 6.961, 2.93], [5.907, 8.354, 2.93], [5.907, 9.746, 0.977], [3.938, 5.569, 4.883], [3.938, 6.961, 6.836], [5.907, 8.354, 6.836], [5.907, 9.746, 4.883]]}, "structure_after_relaxing": {"cell_A": [[7.876, 0.0, 0.0], [0.0, 11.138, 0.0], [0.0, 0.0, 7.805]], "symbols": ["Ge", "Si", "Ge", "Ge", "Ge", "Si", "Si", "Si", "Ge", "Ge", "Si", "Ge", "Ge", "Ge", "Ge", "Si", "Si", "Si", "Si", "Ge", "Si", "Si", "Ge", "Si", "Si", "Ge", "Ge", "Ge", "Si", "Ge", "Si", "Si"], "positions_A": [[-0.0, 0.055, 0.976], [-0.028, 1.421, 2.944], [1.984, 2.754, 2.957], [2.0, 4.158, 0.945], [-0.0, -0.005, 4.878], [0.028, 1.421, 6.812], [1.984, 2.756, 6.799], [1.999, 4.156, 4.906], [0.0, 5.571, 0.976], [0.031, 6.995, 2.945], [1.987, 8.377, 2.958], [2.0, 9.773, 1.007], [0.0, 5.511, 4.878], [-0.031, 6.995, 6.811], [1.986, 8.377, 6.8], [1.999, 9.769, 4.85], [3.938, 0.05, 0.976], [3.967, 1.368, 2.942], [5.892, 2.756, 2.958], [5.876, 4.158, 1.006], [3.938, -0.004, 4.878], [3.909, 1.368, 6.815], [5.892, 2.754, 6.799], [5.877, 4.156, 4.851], [3.938, 5.566, 0.976], [3.907, 6.934, 2.943], [5.889, 8.377, 2.957], [5.876, 9.773, 0.944], [3.938, 5.512, 4.878], [3.969, 6.934, 6.814], [5.889, 8.377, 6.799], [5.876, 9.769, 4.907]]}}, "second_layer": {"material": "Ge", "cell": "four atoms", "unstrained_a_by_Vegards_law_A": 5.65, "mean_strain_in_plane_percent": -1.43, "strain_along_growth_axis_percent": 0.71, "mean_tensile_stress_in_plane_GPa": -2.7, "mean_bond_lengths_A": {"Ge–Ge": 2.429}, "band_gap_eV": {"HSE06": 0.692, "HSE06 with spin–orbit coupling": 0.602}, "HSE06_valleys_above_conduction_edge_eV": {"L": [0.26, 0.26, -0.0, -0.0], "Δ": [0.29, 0.29, 0.15], "X": [0.49, 0.49, 0.22], "Γ": [0.34]}, "r2SCAN_splitting_of_top_two_valence_bands_eV": 0.098, "structure_before_relaxing": {"cell_A": [[3.938, 0.0, 0.0], [0.0, 5.569, 0.0], [0.0, 0.0, 4.03]], "symbols": ["Ge", "Ge", "Ge", "Ge"], "positions_A": [[0.0, 0.0, 1.007], [0.0, 1.392, 3.022], [1.969, 2.784, 3.022], [1.969, 4.177, 1.007]]}, "structure_after_relaxing": {"cell_A": [[3.938, 0.0, 0.0], [0.0, 5.569, 0.0], [0.0, 0.0, 4.023]], "symbols": ["Ge", "Ge", "Ge", "Ge"], "positions_A": [[0.0, 0.008, 1.006], [-0.0, 1.384, 3.018], [1.969, 2.792, 3.018], [1.969, 4.169, 1.006]]}}, "superlattice_before_relaxing": {"cell_A": [[7.876, 0.0, 0.0], [0.0, 11.138, 0.0], [0.0, 0.0, 31.704]], "symbols": ["Ge", "Si", "Ge", "Ge", "Ge", "Si", "Si", "Si", "Ge", "Ge", "Si", "Ge", "Ge", "Ge", "Ge", "Si", "Si", "Si", "Si", "Ge", "Si", "Si", "Ge", "Si", "Si", "Ge", "Ge", "Ge", "Si", "Ge", "Si", "Si", "Ge", "Si", "Ge", "Ge", "Ge", "Si", "Si", "Si", "Ge", "Ge", "Si", "Ge", "Ge", "Ge", "Ge", "Si", "Si", "Si", "Si", "Ge", "Si", "Si", "Ge", "Si", "Si", "Ge", "Ge", "Ge", "Si", "Ge", "Si", "Si", "Ge", "Ge", "Ge", "Ge", "Ge", "Ge", "Ge", "Ge", "Ge", "Ge", "Ge", "Ge", "Ge", "Ge", "Ge", "Ge", "Ge", "Ge", "Ge", "Ge", "Ge", "Ge", "Ge", "Ge", "Ge", "Ge", "Ge", "Ge", "Ge", "Ge", "Ge", "Ge", "Ge", "Ge", "Ge", "Ge", "Ge", "Ge", "Ge", "Ge", "Ge", "Ge", "Ge", "Ge", "Ge", "Ge", "Ge", "Ge", "Ge", "Ge", "Ge", "Ge", "Ge", "Ge", "Ge", "Ge", "Ge", "Ge", "Ge", "Ge", "Ge", "Ge", "Ge", "Ge"], "positions_A": [[0.0, 0.055, 0.976], [7.848, 1.421, 2.944], [1.984, 2.754, 2.957], [2.0, 4.158, 0.945], [7.876, 11.133, 4.878], [0.028, 1.421, 6.812], [1.984, 2.756, 6.799], [1.999, 4.156, 4.906], [0.0, 5.571, 0.976], [0.031, 6.995, 2.945], [1.987, 8.377, 2.958], [2.0, 9.773, 1.007], [0.0, 5.511, 4.878], [7.845, 6.995, 6.811], [1.986, 8.377, 6.8], [1.999, 9.769, 4.85], [3.938, 0.05, 0.976], [3.967, 1.368, 2.942], [5.892, 2.756, 2.958], [5.876, 4.158, 1.006], [3.938, 11.134, 4.878], [3.909, 1.368, 6.815], [5.892, 2.754, 6.799], [5.877, 4.156, 4.851], [3.938, 5.566, 0.976], [3.907, 6.934, 2.943], [5.889, 8.377, 2.957], [5.876, 9.773, 0.944], [3.938, 5.512, 4.878], [3.969, 6.934, 6.814], [5.889, 8.377, 6.799], [5.876, 9.769, 4.907], [0.0, 0.055, 8.781], [7.848, 1.421, 10.75], [1.984, 2.754, 10.763], [2.0, 4.158, 8.75], [7.876, 11.133, 12.684], [0.028, 1.421, 14.618], [1.984, 2.756, 14.604], [1.999, 4.156, 12.711], [0.0, 5.571, 8.781], [0.031, 6.995, 10.751], [1.987, 8.377, 10.763], [2.0, 9.773, 8.812], [0.0, 5.511, 12.684], [7.845, 6.995, 14.617], [1.986, 8.377, 14.605], [1.999, 9.769, 12.655], [3.938, 0.05, 8.781], [3.967, 1.368, 10.747], [5.892, 2.756, 10.763], [5.876, 4.158, 8.812], [3.938, 11.134, 12.684], [3.909, 1.368, 14.62], [5.892, 2.754, 14.605], [5.877, 4.156, 12.656], [3.938, 5.566, 8.781], [3.907, 6.934, 10.748], [5.889, 8.377, 10.762], [5.876, 9.773, 8.75], [3.938, 5.512, 12.684], [3.969, 6.934, 14.619], [5.889, 8.377, 14.605], [5.876, 9.769, 12.712], [0.0, 0.008, 16.617], [0.0, 1.384, 18.628], [1.969, 2.792, 18.628], [1.969, 4.169, 16.617], [0.0, 0.008, 20.64], [0.0, 1.384, 22.652], [1.969, 2.792, 22.652], [1.969, 4.169, 20.64], [0.0, 0.008, 24.663], [0.0, 1.384, 26.675], [1.969, 2.792, 26.675], [1.969, 4.169, 24.663], [0.0, 0.008, 28.687], [0.0, 1.384, 30.698], [1.969, 2.792, 30.698], [1.969, 4.169, 28.687], [0.0, 5.577, 16.617], [0.0, 6.953, 18.628], [1.969, 8.362, 18.628], [1.969, 9.738, 16.617], [0.0, 5.577, 20.64], [0.0, 6.953, 22.652], [1.969, 8.362, 22.652], [1.969, 9.738, 20.64], [0.0, 5.577, 24.663], [0.0, 6.953, 26.675], [1.969, 8.362, 26.675], [1.969, 9.738, 24.663], [0.0, 5.577, 28.687], [0.0, 6.953, 30.698], [1.969, 8.362, 30.698], [1.969, 9.738, 28.687], [3.938, 0.008, 16.617], [3.938, 1.384, 18.628], [5.907, 2.792, 18.628], [5.907, 4.169, 16.617], [3.938, 0.008, 20.64], [3.938, 1.384, 22.652], [5.907, 2.792, 22.652], [5.907, 4.169, 20.64], [3.938, 0.008, 24.663], [3.938, 1.384, 26.675], [5.907, 2.792, 26.675], [5.907, 4.169, 24.663], [3.938, 0.008, 28.687], [3.938, 1.384, 30.698], [5.907, 2.792, 30.698], [5.907, 4.169, 28.687], [3.938, 5.577, 16.617], [3.938, 6.953, 18.628], [5.907, 8.362, 18.628], [5.907, 9.738, 16.617], [3.938, 5.577, 20.64], [3.938, 6.953, 22.652], [5.907, 8.362, 22.652], [5.907, 9.738, 20.64], [3.938, 5.577, 24.663], [3.938, 6.953, 26.675], [5.907, 8.362, 26.675], [5.907, 9.738, 24.663], [3.938, 5.577, 28.687], [3.938, 6.953, 30.698], [5.907, 8.362, 30.698], [5.907, 9.738, 28.687]]}, "superlattice_after_relaxing": {"cell_A": [[7.876, 0.0, 0.0], [0.0, 11.138, 0.0], [0.0, 0.0, 31.704]], "symbols": ["Ge", "Si", "Ge", "Ge", "Ge", "Si", "Si", "Si", "Ge", "Ge", "Si", "Ge", "Ge", "Ge", "Ge", "Si", "Si", "Si", "Si", "Ge", "Si", "Si", "Ge", "Si", "Si", "Ge", "Ge", "Ge", "Si", "Ge", "Si", "Si", "Ge", "Si", "Ge", "Ge", "Ge", "Si", "Si", "Si", "Ge", "Ge", "Si", "Ge", "Ge", "Ge", "Ge", "Si", "Si", "Si", "Si", "Ge", "Si", "Si", "Ge", "Si", "Si", "Ge", "Ge", "Ge", "Si", "Ge", "Si", "Si", "Ge", "Ge", "Ge", "Ge", "Ge", "Ge", "Ge", "Ge", "Ge", "Ge", "Ge", "Ge", "Ge", "Ge", "Ge", "Ge", "Ge", "Ge", "Ge", "Ge", "Ge", "Ge", "Ge", "Ge", "Ge", "Ge", "Ge", "Ge", "Ge", "Ge", "Ge", "Ge", "Ge", "Ge", "Ge", "Ge", "Ge", "Ge", "Ge", "Ge", "Ge", "Ge", "Ge", "Ge", "Ge", "Ge", "Ge", "Ge", "Ge", "Ge", "Ge", "Ge", "Ge", "Ge", "Ge", "Ge", "Ge", "Ge", "Ge", "Ge", "Ge", "Ge", "Ge", "Ge"], "positions_A": [[-0.0, 0.032, 1.016], [7.849, 1.427, 2.959], [1.986, 2.751, 2.976], [1.999, 4.182, 0.987], [7.876, 11.136, 4.892], [0.028, 1.422, 6.825], [1.983, 2.754, 6.813], [1.999, 4.153, 4.922], [0.0, 5.573, 0.982], [0.03, 6.999, 2.953], [1.989, 8.374, 2.974], [1.999, 9.763, 1.023], [0.0, 5.507, 4.884], [7.844, 6.994, 6.818], [1.986, 8.377, 6.806], [2.0, 9.774, 4.86], [3.938, 0.03, 1.019], [3.966, 1.369, 2.963], [5.891, 2.754, 2.963], [5.877, 4.171, 1.019], [3.938, 11.136, 4.895], [3.909, 1.37, 6.826], [5.892, 2.753, 6.807], [5.877, 4.153, 4.858], [3.938, 5.571, 0.987], [3.907, 6.934, 2.957], [5.888, 8.37, 2.986], [5.877, 9.776, 0.992], [3.938, 5.506, 4.888], [3.97, 6.935, 6.82], [5.889, 8.378, 6.812], [5.876, 9.774, 4.925], [-0.0, 0.053, 8.79], [7.847, 1.425, 10.753], [1.985, 2.753, 10.772], [2.0, 4.159, 8.761], [7.876, 11.135, 12.682], [0.027, 1.414, 14.619], [1.977, 2.752, 14.612], [1.997, 4.154, 12.721], [0.0, 5.571, 8.791], [0.032, 6.996, 10.762], [1.988, 8.378, 10.766], [2.0, 9.773, 8.817], [-0.0, 5.505, 12.692], [7.846, 6.986, 14.627], [1.979, 8.369, 14.589], [1.998, 9.776, 12.653], [3.938, 0.049, 8.785], [3.967, 1.369, 10.745], [5.891, 2.754, 10.765], [5.876, 4.16, 8.817], [3.938, 11.136, 12.676], [3.91, 1.387, 14.592], [5.898, 2.75, 14.6], [5.878, 4.155, 12.656], [3.938, 5.566, 8.785], [3.906, 6.933, 10.751], [5.888, 8.376, 10.774], [5.875, 9.773, 8.762], [3.938, 5.506, 12.684], [3.968, 6.954, 14.596], [5.897, 8.372, 14.603], [5.878, 9.776, 12.718], [0.0, 0.031, 16.574], [-0.001, 1.378, 18.611], [1.967, 2.794, 18.607], [1.97, 4.143, 16.573], [0.0, 0.007, 20.627], [-0.0, 1.384, 22.64], [1.97, 2.793, 22.636], [1.969, 4.17, 20.623], [0.0, 0.01, 24.655], [0.0, 1.381, 26.673], [1.968, 2.794, 26.667], [1.969, 4.166, 24.652], [-0.0, 0.007, 28.689], [0.001, 1.392, 30.698], [1.978, 2.793, 30.688], [1.971, 4.169, 28.678], [-0.0, 5.572, 16.611], [0.001, 6.949, 18.62], [1.967, 8.367, 18.612], [1.971, 9.748, 16.6], [-0.0, 5.581, 20.635], [-0.0, 6.954, 22.646], [1.97, 8.363, 22.646], [1.969, 9.735, 20.63], [-0.0, 5.576, 24.655], [-0.0, 6.951, 26.666], [1.968, 8.363, 26.673], [1.969, 9.738, 24.659], [-0.0, 5.582, 28.681], [-0.001, 6.962, 30.691], [1.977, 8.369, 30.714], [1.971, 9.733, 28.691], [3.937, 0.03, 16.57], [3.938, 1.383, 18.605], [5.909, 2.792, 18.622], [5.905, 4.155, 16.605], [3.937, 0.007, 20.622], [3.938, 1.382, 22.64], [5.906, 2.793, 22.644], [5.907, 4.17, 20.633], [3.938, 0.011, 24.66], [3.938, 1.384, 26.679], [5.908, 2.793, 26.675], [5.907, 4.166, 24.659], [3.938, 0.008, 28.696], [3.937, 1.364, 30.728], [5.899, 2.795, 30.704], [5.905, 4.168, 28.688], [3.938, 5.571, 16.606], [3.937, 6.954, 18.613], [5.908, 8.369, 18.597], [5.905, 9.737, 16.568], [3.938, 5.581, 20.63], [3.938, 6.952, 22.646], [5.906, 8.363, 22.638], [5.907, 9.735, 20.62], [3.938, 5.577, 24.66], [3.938, 6.954, 26.673], [5.908, 8.363, 26.665], [5.907, 9.739, 24.652], [3.938, 5.582, 28.688], [3.939, 6.933, 30.722], [5.898, 8.368, 30.7], [5.905, 9.734, 28.681]]}, "run_times": ["r²SCAN+rVV10 relaxation of a strained layer in VASP, 2 runs (4 to 32 atoms): 151 to 1,563 s each on 16 vCPUs (AMD EPYC, Intel Xeon).", "r²SCAN and HSE06 levels of a strained layer in VASP, 2 runs (4 to 32 atoms): 302 to 2,201 s each on 16 vCPUs (AMD EPYC).", "r²SCAN levels of a strained layer, without and with spin–orbit coupling, in VASP, 2 runs (4 to 32 atoms): 74 to 807 s each on 16 vCPUs (AMD EPYC).", "r²SCAN relaxation of the superlattice in VASP (128 atoms): 1,993 s on 60 vCPUs (AMD EPYC)."]}